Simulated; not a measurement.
{"formula": "Sr2IrC", "space_group": "I-42d", "property": "Mössbauer parameters", "of": {"nucleus": "193Ir"}, "method": {"name": "r²SCAN", "program": "our DFT code", "known_error": "In our tests its isomer shifts missed 7 measured ones by 0.12 mm/s on average, of a range of 2.5, but none was in an alloy."}, "notes": ["The parameters are for atoms at rest. They are calculated with harder PAW data than usual. Velocities are for the γ ray of 73 keV. The splitting has the sign of eQVzz, for the ground level's tabulated quadrupole moment Q of +751 mb (Stone, IAEA, INDC(NDS)-0833, 2021).", "The isomer shift is against Ir metal, from the density at the nucleus by a straight line that is fitted to the measured shifts of 7 sites. So few sites make the known error itself unsure, and five of them are complex ions, which we calculated in salts of our own choice. We have compared this nucleus's splitting with measurement in only one oxide, where they agreed.", "Spin–orbit coupling is left out, which can move the gradients at and beside Ir. In our tests it moved some heavy elements' by next to nothing, and Bi's in Bi₂Se₃ by over half.", "In our repeats, our DFT code's and VASP's largest splittings of this nucleus differed by over a quarter in 8 of 34 crystals."], "values": {"sites": {"Ir": {"isomer_shift_mm_per_s": 2.02}}}, "structure": {"cell": {"a": 10.826, "c": 3.862}, "sites": [["Sr", "8d", 0.4586, 0.25, 0.125], ["Ir", "4a", 0, 0, 0], ["C", "4b", 0, 0, 0.5]], "relaxed_in": "r²SCAN", "starting_structure": "a calculated one from the Open Quantum Materials Database"}, "ground_state": {"method": "r²SCAN", "program": "our DFT code", "energy_above_hull_meV_per_atom": 6, "magnetic_order": "none"}, "notes_on_the_results": {"notes": ["By Löwdin's projections, Ir's d orbitals hold 7.84 electrons, and dxy + dx²−y² − (dxz + dyz)/2 − dz² is +0.72, with z along the axis of Vzz. These counts move charge from anions to cations, so they compare only between sites with like neighbours, and to about 0.03 electron. A positive imbalance makes Vzz more positive, but uneven p orbitals, which aren't counted, often outweigh it."]}, "run_times": {"this_property": ["Our DFT code, r²SCAN single point with electric field gradients (8 atoms, 2,187 k-points, 800 eV cutoff): 62 s on 16 vCPUs (AMD EPYC).", "Our DFT code, r²SCAN single point with electric field gradients (8 atoms, 1,029 k-points, 800 eV cutoff): 1.9 min on 4 vCPUs (AMD EPYC).", "Our DFT code, r²SCAN single point (8 atoms, 375 k-points): 20 s on 4 vCPUs (AMD EPYC).", "Together these used 26 vCPU-minutes."]}}